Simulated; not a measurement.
{"formula": "Sm4O4Se3", "space_group": "Amm2", "property": "lattice thermal conductivity", "of": {"temperature_K": 600}, "method": {"name": "the phonons' Boltzmann equation with three-phonon, four-phonon and isotope scattering, and wave-like tunnelling between branches, on forces from r²SCAN", "program": "Our DFT code, phono3py 4.13 and FourPhonon 1.3, with our own scripts for the force constants", "known_error": "In our test of r²SCAN near 300 K on 44 crystals that are bonded in three dimensions, it lay typically 13% above single crystals' measured values and 50% above polycrystals', and one in ten was off by a factor of 2."}, "notes": ["The conductivity is a mean over directions, for the perfect lattice as it is at 0 K, whether or not that survives to this temperature.", "The force constants were fitted to the forces in 128 randomly displaced supercells, with Born charges found by perturbation theory in our DFT code with r²SCAN.", "The strongest bonds set the cubic forces' share, which says little of a loosely held atom.", "The carriers' medians are weighted by the heat that each mode carries, and that of the free path needn't be the product of the other two. These medians follow whichever modes still carry the heat, so more scattering can raise them.", "The carriers' speed along a direction is only its part that way, and the figures that name no direction are of the mean.", "Branches are counted from the lowest at each wavevector.", "The phonons' mesh has 910 wavevectors, and a listed mode's share of the heat is that of all its equivalent wavevectors together. The modes nearest Γ also stand for the longer waves that the mesh misses, so their shares, and those of the lowest frequencies, depend on the mesh.", "Tunnelling between branches is in the conductivity, and is left out of the shares of the heat and of the medians.", "The 4f levels of Sm, which scatter phonons and hold heat in a real crystal, are left out.", "An element's sites are numbered in the order in which the structure lists them.", "Wavevectors q are in the reciprocal axes of the conventional cell.", "Our tests of these vibrations against measurement had no crystal with a partly filled 4f shell in the core.", "The remaining notes are on the crystal's structure and ground state.", "Sm is calculated as trivalent, with its 4f electrons held in the core, so their moment and levels are left out. Its PAW file is pslibrary's, regenerated with an added f projector that was set by agreement with VASP.", "Sm's empty 4f level may really lie below the conduction band, and narrow the gap.", "The gap in r²SCAN is typically 20 to 30% too narrow, by our tests."], "values": {"conductivity_W_per_m_K": 2.6, "conductivity_by_axis_W_per_m_K": {"a": 2.9, "b": 3.5, "c": 1.4}, "isotopically_pure_conductivity_W_per_m_K": 2.6, "conductivity_in_100_nm_grains_W_per_m_K": 2.2, "conductivity_by_axis_within_one_100_nm_grain_W_per_m_K": {"a": 2.4, "b": 3.0, "c": 1.0}, "frequency_below_which_heat_is_carried_in_100_nm_grains_cm-1": {"50%": 67, "90%": 372}, "percent_of_heat_by_the_lowest_three_branches_in_100_nm_grains": 54, "lattice_thermal_diffusivity_mm2_per_s": 1.2, "isochoric_heat_capacity_MJ_per_m3_K": 2.08, "heat_carriers": {"median_free_path_nm": 8.5, "median_speed_km_per_s": 2.3, "median_lifetime_ps": 4.2, "percent_of_heat_capacity_that_carries_half_the_heat": 2.4}, "heat_carriers_along_the_best_direction": {"median_speed_km_per_s": 1.6, "median_lifetime_ps": 3.3, "percent_of_heat_capacity_that_carries_half_the_heat": 3.4}, "heat_carriers_along_the_worst_direction": {"median_speed_km_per_s": 1.8, "median_lifetime_ps": 13, "percent_of_heat_capacity_that_carries_half_the_heat": 0.23}, "frequency_below_which_heat_is_carried_cm-1": {"50%": 55, "90%": 334}, "percent_of_heat_by_frequency_cm-1": {"0 to 50": 46, "50 to 100": 29, "100 to 150": 10, "150 to 200": 4, "200 to 250": 1, "250 to 300": 0, "300 to 350": 1, "350 to 400": 4, "400 to 450": 3, "over 450": 3}, "percent_of_heat_by_branch": {"1": 22, "2": 20, "3": 19, "4": 7, "5": 4, "6": 4, "7 to 33": 25}, "modes_that_carry_the_most_heat": [{"branch": 3, "at": "q = (0, 0, 1/5)", "equivalent_wavevectors": 2, "frequency_cm-1": 23, "speed_km_per_s": 4.4, "lifetime_ps": 47, "percent_of_heat": 2.7}, {"branch": 3, "at": "q = (0, 1/13, 0)", "equivalent_wavevectors": 2, "frequency_cm-1": 34, "speed_km_per_s": 5.1, "lifetime_ps": 25, "percent_of_heat": 2.6}, {"branch": 3, "at": "q = (1/7, 0, 0)", "equivalent_wavevectors": 2, "frequency_cm-1": 28, "speed_km_per_s": 4.8, "lifetime_ps": 28, "percent_of_heat": 2.1}, {"branch": 3, "at": "q = (1/7, 0, 1/5)", "equivalent_wavevectors": 4, "frequency_cm-1": 32, "speed_km_per_s": 4.1, "lifetime_ps": 17, "percent_of_heat": 1.6}, {"branch": 2, "at": "q = (1/7, 0, 0)", "equivalent_wavevectors": 2, "frequency_cm-1": 16, "speed_km_per_s": 2.7, "lifetime_ps": 64, "percent_of_heat": 1.6}, {"branch": 3, "at": "q = (1/7, 1/13, 0)", "equivalent_wavevectors": 4, "frequency_cm-1": 41, "speed_km_per_s": 4.3, "lifetime_ps": 12, "percent_of_heat": 1.4}, {"branch": 1, "at": "q = (1/7, 0, 1/5)", "equivalent_wavevectors": 4, "frequency_cm-1": 19, "speed_km_per_s": 2.7, "lifetime_ps": 36, "percent_of_heat": 1.4}, {"branch": 2, "at": "q = (0, 1/13, 1/5)", "equivalent_wavevectors": 4, "frequency_cm-1": 21, "speed_km_per_s": 2.5, "lifetime_ps": 34, "percent_of_heat": 1.4}], "heat_capacity_weighted_anharmonic_linewidth_percent_of_frequency": 3.1, "cubic_forces_at_classical_thermal_displacements_percent_of_harmonic": 23, "four_phonon_percent_of_heat_carrying_phonons_scattering": 10, "tunnelling_percent_of_conductivity": 11}, "structure": {"cell": {"a": 8.408, "b": 3.945, "c": 12.737}, "sites": [["Sm", "2a", 0, 0, 0], ["Sm", "2b", 0.5, 0, 0.0168], ["Sm", "4c", 0.2369, 0, 0.6807], ["O", "2a", 0, 0, 0.5871], ["O", "2b", 0.5, 0, 0.6145], ["O", "4c", 0.2442, 0, 0.0854], ["Se", "2a", 0, 0, 0.3108], ["Se", "4c", 0.3531, 0, 0.3539]], "relaxed_in": "r²SCAN", "starting_structure": "a measured one from the Crystallography Open Database"}, "ground_state": {"method": "r²SCAN", "program": "our DFT code", "energy_above_hull_meV_per_atom": 0, "magnetic_order_without_4f_moments": "none"}, "notes_on_the_results": {"notes": ["The conductivity would be 11% higher without four-phonon scattering, and 1% lower in the relaxation-time approximation.", "Our own correction for the longest sound waves, which phono3py's mesh samples poorly, gives 8% of the conductivity.", "The grains' walls are taken to scatter every phonon. The conductivity in grains includes 0.29 W/(m K) of tunnelling, which was calculated again with the walls' scattering added to the modes' widths. The values by axis within one grain include tunnelling.", "Tunnelling isn't calculated again for the mean values without four-phonon scattering and with one isotope of each element, but is held at 0.29 W/(m K).", "By the fitted force constants, the lowest optical mode at Γ is 48 cm⁻¹, moving the atoms mostly along a, with 70% of its kinetic energy on Se (47% on Se2 and 23% on Se1) and 26% on Sm (15% on Sm1); and the lowest mode of the waves that double the cell, at the zone-boundary point q = (0, 0, 1), is 27 cm⁻¹, moving the atoms mostly along a, with 70% of its kinetic energy on Sm (34% on Sm3 and 26% on Sm1) and 23% on Se (16% on Se2). Under 40 cm⁻¹ the fit can be off by tens of cm⁻¹, and can hide a weak instability. A mode can be low because its atoms are heavy, so these shares needn't show which atom is held most loosely.", "A separate calculation of its harmonic spectrum, by frozen waves, found no imaginary mode at its own wavevectors."]}, "run_times": {"this_property": ["Drawing of randomly displaced supercells: 1 s on 4 vCPUs (AMD EPYC).", "Our DFT code, r²SCAN single point, 130 runs: from 12 s (55 atoms, 6 k-points) to 56 s (55 atoms, 24 k-points) on 16 vCPUs (AMD EPYC), summing to 60 min.", "Our DFT code, r²SCAN single point, 2 runs (33 atoms, 2×2×2 k-mesh): 20 s each on 4 vCPUs (AMD EPYC).", "Our DFT code, r²SCAN DFPT permittivity and Born charges with their ground state (11 atoms, 96 k-points, 1,792-point k-mesh for the field's response in a reduced basis): 7.3 min on 32 vCPUs (AMD EPYC).", "phono3py and FourPhonon, phonon Boltzmann transport with three-phonon scattering and randomly sampled four-phonon processes, after a fit of force constants to given forces (11 atoms, 910 three-phonon q-points): 7.7 min on 16 vCPUs (AMD EPYC).", "Together these used 22 vCPU-hours."]}}